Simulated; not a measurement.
{"formula": "Pt5Au", "space_group": "C2/m", "property": "relaxed structure and formation energy", "method": {"name": "r²SCAN", "program": "dft", "known_error": "On alloys and other crystals with few anions or none in our tests, it missed measured formation enthalpies by 0.05 eV per atom and volumes by 1.5% on average. Its competing phases and elements may have used any of our builds. Put on one zero, their energies agreed within 0.13 meV per atom in nine of ten, but about one magnetic run in fifty ended in another state."}, "notes": ["A learned potential took the relaxation's first steps, and DFT finished it. No distortion of lower symmetry was looked for, except any that an order of spins or orbitals brings, so the crystal may be unstable against one.", "The values with spin–orbit coupling rest on a further run, with no atom moved. All the others leave it out.", "The hull is built from a list of measured and predicted phases of these elements, in the same method. Most of those were relaxed by a learned potential and then loosely by DFT, which in a few left the potential's cell as it was.", "In our tests the cohesive energies of 22 transition metals missed by 0.4 eV per atom on average, and a compound carries its elements' errors in proportion.", "The states at the Fermi level are averaged over about 0.1 eV.", "A label such as Pt1 counts that element's sites, in the structure's order.", "The formation energy is relative to fcc Pt and fcc Au."], "structure": {"cell": {"a": 9.342, "b": 2.785, "c": 7.962, "beta": 115.15}, "sites": [["Pt", "2a", 0, 0, 0], ["Pt", "4i", 0.3308, 0, 0.6704], ["Pt", "4i", 0.3352, 0, 0.1628], ["Au", "2c", 0, 0, 0.5]], "relaxed_in": "r²SCAN", "before_relaxation": {"source": "a calculated one from the Alexandria database", "space_group": "C2/m", "cell": {"a": 9.389, "b": 2.797, "c": 8.152, "beta": 115.8}, "sites": [["Pt", "2a", 0, 0, 0], ["Pt", "4i", 0.3321, 0, 0.6704], ["Pt", "4i", 0.3336, 0, 0.1627], ["Au", "2c", 0, 0, 0.5]]}}, "values": {"formation_energy_eV_per_atom": 0.041, "energy_above_hull_meV_per_atom": 41, "cohesive_energy_eV_per_atom": 5.26, "band_gap_eV": 0.0, "states_at_fermi_level_per_eV_per_atom": 1.42, "unenhanced_sommerfeld_coefficient_mJ_per_K2_per_mol_of_atoms": 3.36, "density_g_per_cm3": 20.76, "volume_Å3_per_atom": 15.63, "magnetic_order": "none", "formation_energy_with_spin_orbit_eV_per_atom": 0.033, "band_gap_with_spin_orbit_eV": 0.0, "states_at_fermi_level_with_spin_orbit_per_eV_per_atom": 1.28, "dimensions_of_bonding": 3, "is_polar": false, "nearest_neighbours_Å": {"Pt–Pt": 2.77, "Au–Au": 2.79}, "neighbours": {"Pt1": "12 Pt (4 at 2.77, 6 at 2.79 and 2 at 2.83 Å) [cuboctahedron]", "Pt2": "9 Pt at 2.79 to 2.85 Å and 3 Au (1 at 2.80 and 2 at 2.85 Å) [cuboctahedron]", "Pt3": "10 Pt at 2.77 to 2.83 Å and 2 Au at 2.83 Å [cuboctahedron]", "Au": "2 Au at 2.79 Å and 10 Pt (2 at 2.80, 4 at 2.83 and 4 at 2.85 Å) [cuboctahedron]"}, "lowest_mixture_of_other_formulas": [{"formula": "Pt", "share_of_atoms": 0.833}, {"formula": "Au", "share_of_atoms": 0.167}], "energy_above_that_mixture_meV_per_atom": 41}, "notes_on_the_results": {"notes": ["Another structure of this formula, one from Alexandria in space group P4/mmm, lies 15 meV per atom below the crystal. That structure has a formation energy of 0.026 eV per atom and 15.7 Å³ per atom, and is listed with 6 atoms in its primitive cell. On its own mesh of k-points, that structure's gap is zero in r²SCAN.", "No lower state came from starting with parallel or opposed spins. The first, coarse run had moments, which died in the relaxation."]}, "run_times": {"relaxation_and_ground_state": ["The learned potential PET-MAD, first guess at the structure, which DFT may not use (6 atoms): 13 s on 4 vCPUs (AMD EPYC).", "r²SCAN single point, 11 runs (6 atoms): from 12 s (400 k-points, light settings) to 53 s (400 k-points, spin-polarised, light settings) on 4 vCPUs (Intel Xeon), summing to 5.0 min.", "r²SCAN single point (12 atoms, 200 k-points, spin-polarised, light settings): 18 s on 16 vCPUs (Intel Xeon).", "r²SCAN relaxation, 3 runs (6 atoms): from 16 s (972 k-points, 4 steps) to 23 s (432 k-points, spin-polarised, 6 steps) on 16 vCPUs (Intel Xeon), summing to 58 s.", "r²SCAN single point with band energies (6 atoms, 540 k-points, bands at 614 k-points): 17 s on 16 vCPUs (Intel Xeon).", "r²SCAN single point with density of states (6 atoms, 225 k-points, 1,800-point k-mesh for the density of states): 8 s on 16 vCPUs (Intel Xeon).", "r²SCAN+SOC single point with density of states (6 atoms, 225 k-points, 1,800-point k-mesh for the density of states): 31 s on 16 vCPUs (Intel Xeon).", "Together these used 56 vCPU-minutes."]}}